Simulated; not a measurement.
{"material": "amorphous ZrO₂", "defect": "electrons trapped by the film itself, singly and as a closed-shell pair", "method": "These results are calculated by density functional theory, in the hybrid HSE06 unless a key names another functional. The film is modelled by 6 periodic cells, with no surface, which were chosen from 12 for a low energy and a wide gap. First the learned potential PET-MAD-S 1.6 quenched them from the melt at about 70 K/ps, with springs to keep hot anions from pairing. r²SCAN then aged each by keeping whichever of over 100 local disturbances lowered it, and r²SCAN+rVV10 relaxed it to zero stress. Plain r²SCAN then relaxed its atoms once more. Each site is one cell, with the deepest trap that was found in it at each charge. A pair can lie elsewhere than a single carrier, or switch several bonds, so U needn't be one trap's. Our plane-wave PAW DFT code relaxed each charge at fixed volume and spin, first in r²SCAN (500 eV) from distorted starts and from the neighbouring charges' structures, and then in HSE06 (450 eV) from the best of those, at Γ. Spin–orbit coupling and zero-point motion are left out. Charged cells have Kumagai and Oba's correction, and vertical levels that of Gake et al., both in our own code, with the film's dielectric constants from perturbation theory in r²SCAN, at Γ in one to three of its cells.", "known_error": "In our tests, mostly on vacancies, H and main-group guests in oxides and nitrides, a site's thermodynamic level in HSE06 moved by 0.05 eV in VASP at the same structures (root mean square), by 0.2 in a cell four times as large, and by 0.2 with 60% more starts, which moved a mean of six sites by 0.1. Most hardly moved, and a few by 1 eV or more. Those starts moved HSE06's vertical levels by 0.4 eV, and formation energies in both HSE06 and r²SCAN by 0.2, apart from two sites in Si₃N₄. Where we compared them, HSE06's gaps of such cells lay from about 1.5 eV under measured ones (SiO₂ and AlN) to about 1 over (Nb₂O₅), so whether a level near an edge is in a real film's gap isn't settled.", "check_against_measurements": "In HSE06, eleven vertical levels in amorphous oxides were 0.9 eV from measured absorption, photoemission and detrapping energies (root mean square), which misses our bar of 0.6, though an absorption also has the attraction that these leave out. The error in a change was 1.2 eV, against 2.1 for predicting none. HSE06's thermodynamic levels in two silicate glasses failed against redox potentials in melts: under 80% of pairs were in order, and changes were worse than predicting none. A melt compensates each charge and these cells don't, and the errors follow the defect's charge, by about 1 eV for each unit.", "definitions": "A level is the Fermi level at which two relaxed charges are equal in energy, whatever barrier lies between them. A vertical level keeps the atoms of its first charge, and has no attraction between electron and hole. Each method's edges are its own highest filled and lowest empty levels of the same cell with nothing added. They can be tail states, and they and the film's own traps can lie on the miscoordinated atoms that a fast quench leaves. U is the level at which a charge gains an electron less that at which it loses one. A carrier counts as spread if under about half of it lies in a sphere of 15 atoms' volume. So small a cell can't hold a shallow, hydrogen-like state. A state with no unpaired electron is spin-restricted. Each method has its own state of each charge, which is the lowest that it found, except that one with a spread carrier has to be 0.7 eV lower to count. Charges that weren't tried can be lower, as the film itself can trap further carriers. A bond is any contact within 0.45 Å of the covalent radii's sum that no third atom bridges at over 80°. An atom's spin or share is that in its Voronoi cell.", "charges_tried": ["0", "−1", "−2"], "site": "5 of 6", "the_host_cells_atoms_by_number_of_bonds_in_r2scan": {"O": {"2": 2, "3": 42, "4": 27, "5": 1}, "Zr": {"5": 1, "6": 13, "7": 16, "8": 6}}, "structure_before_relaxing_made_from_the_r2scan_host": {"lattice_angstrom": [[11.204, 0.225, 0.148], [0.222, 10.818, -0.21], [0.147, -0.21, 11.094]], "positions_angstrom": {"O1": [10.89, 10.2, 6.5], "O2": [0.36, 4.47, 8.98], "O3": [2.7, 1.7, 4.26], "O4": [1.97, 10.28, 7.81], "O5": [10.08, 2.82, 10.54], "O6": [5.48, 2.83, 4.78], "O7": [5.04, 0.45, 3.21], "O8": [6.17, 8.89, 4.09], "O9": [1.92, 9.09, 10.5], "O10": [4.14, 3.15, 9.76], "O11": [0.84, 1.11, 2.37], "O12": [7.77, 1.85, 2.73], "O13": [2.63, 1.55, 0.39], "O14": [1.19, 3.8, 0.32], "O15": [4.67, 7.08, 9.78], "O16": [3.24, 2.9, 6.46], "O17": [1.28, 7.68, 4.29], "O18": [2.52, 5.21, 7.84], "O19": [7.47, 0.06, 6.06], "O20": [2.7, 5.44, 1.47], "O21": [10.28, 1.81, 4.56], "O22": [6.87, 7.38, 0.7], "O23": [0.3, 4.13, 6.04], "O24": [10.19, 2.56, 7.76], "O25": [10.8, 9.93, 1.43], "O26": [4.38, 7.54, 1.71], "O27": [7.12, 6.85, 3.22], "O28": [11.03, 7.25, 10.78], "O29": [4.79, 0.23, 5.97], "O30": [9.69, 4.94, 4.52], "O31": [9.7, 10.87, 9.05], "O32": [9.7, 5.46, 0.85], "O33": [10.07, 2.91, 2.05], "O34": [9.14, 7.84, 1.9], "O35": [2.51, 10.11, 5.38], "O36": [2.15, 5.13, 4.26], "O37": [9.0, 8.88, 10.55], "O38": [9.23, 0.97, 0.76], "O39": [6.36, 2.26, 7.9], "O40": [8.51, 8.19, 6.68], "O41": [6.8, 10.05, 9.03], "O42": [8.43, 10.26, 3.4], "O43": [9.81, 7.74, 4.38], "O44": [4.18, 0.34, 8.48], "O45": [7.2, 5.64, 5.64], "O46": [0.42, 6.78, 6.59], "O47": [3.89, 7.79, 4.62], "O48": [4.35, 9.53, 10.66], "O49": [1.83, 1.82, 8.64], "O50": [10.95, 10.18, 3.94], "O51": [1.6, 7.66, 1.62], "O52": [2.91, 10.03, 2.82], "O53": [8.48, 4.42, 7.31], "O54": [7.82, 2.66, 5.45], "O55": [4.72, 5.53, 3.45], "O56": [4.66, 5.13, 5.95], "O57": [5.74, 7.42, 6.9], "O58": [7.32, 7.23, 9.29], "O59": [0.99, 1.46, 6.32], "O60": [2.79, 7.69, 7.61], "O61": [0.53, 0.34, 10.2], "O62": [7.14, 1.96, 10.75], "O63": [0.31, 8.46, 8.47], "O64": [6.81, 9.99, 0.74], "O65": [9.6, 6.25, 8.82], "O66": [7.54, 4.67, 2.09], "O67": [2.15, 6.25, 10.26], "O68": [5.98, 4.94, 8.21], "O69": [3.77, 3.03, 2.38], "O70": [11.19, 6.23, 2.79], "O71": [7.97, 4.44, 10.28], "O72": [5.27, 4.54, 0.44], "Zr73": [6.42, 3.89, 6.37], "Zr74": [3.07, 7.94, 0.08], "Zr75": [6.74, 1.24, 4.27], "Zr76": [5.82, 5.89, 1.76], "Zr77": [6.13, 8.51, 10.31], "Zr78": [9.62, 4.12, 9.04], "Zr79": [8.42, 3.24, 0.89], "Zr80": [3.2, 1.03, 2.34], "Zr81": [0.26, 2.06, 0.53], "Zr82": [7.96, 0.06, 10.62], "Zr83": [11.11, 0.8, 8.26], "Zr84": [11.08, 8.49, 2.81], "Zr85": [0.84, 6.49, 8.65], "Zr86": [8.92, 6.85, 10.73], "Zr87": [10.99, 9.47, 10.43], "Zr88": [6.07, 3.49, 9.68], "Zr89": [9.68, 0.8, 2.75], "Zr90": [4.27, 6.28, 7.85], "Zr91": [3.67, 3.69, 4.51], "Zr92": [6.09, 0.3, 7.6], "Zr93": [0.67, 5.75, 0.69], "Zr94": [7.34, 8.83, 2.36], "Zr95": [0.93, 0.61, 4.47], "Zr96": [1.55, 3.49, 7.53], "Zr97": [9.26, 9.5, 5.44], "Zr98": [7.84, 6.55, 7.5], "Zr99": [3.29, 3.73, 0.51], "Zr100": [2.96, 0.88, 6.88], "Zr101": [2.69, -0.08, 9.9], "Zr102": [9.7, 3.31, 5.79], "Zr103": [1.42, 8.63, 6.53], "Zr104": [9.01, 5.92, 2.86], "Zr105": [5.75, 6.85, 4.9], "Zr106": [2.85, 6.77, 3.14], "Zr107": [4.32, 9.78, 4.24], "Zr108": [0.25, 5.83, 4.84]}}, "gap_in_hse06_ev": 5.26, "gap_in_r2scan_ev": 4.09, "levels": [{"charges": "0/−1", "above_valence_edge_in_hse06_ev": 4.76, "below_conduction_edge_in_hse06_ev": 0.49, "above_valence_edge_in_r2scan_ev": 3.88}, {"charges": "−1/−2", "above_valence_edge_in_hse06_ev": 4.86, "below_conduction_edge_in_hse06_ev": 0.39, "above_valence_edge_in_r2scan_ev": 4.03}, {"charges": "0/−2", "above_valence_edge_in_hse06_ev": 4.81, "below_conduction_edge_in_hse06_ev": 0.44, "above_valence_edge_in_r2scan_ev": 3.95}], "vertical_levels": [{"from_charge": "−1", "to_charge": "0", "above_valence_edge_in_hse06_ev": 3.63, "below_conduction_edge_in_hse06_ev": 1.63}, {"from_charge": "−2", "to_charge": "−1", "above_valence_edge_in_hse06_ev": 3.64, "below_conduction_edge_in_hse06_ev": 1.62}], "u_by_charge_in_hse06_ev": {"−1": 0.1}, "states_in_hse06": [{"charge": "0", "unpaired_electrons": 0, "lowest_of_the_charges_tried_at_fermi_levels": "below 4.76 eV", "unpaired_electrons_tried_in_either_method": [0], "starts": {"HSE06": 1, "r²SCAN": 2}, "largest_force_ev_per_angstrom": 0.019}, {"charge": "−1", "unpaired_electrons": 1, "carriers": "bound", "lowest_of_the_charges_tried_at_fermi_levels": "above 4.76 eV and below 4.86 eV", "correction_included_in_hse06_ev": 0.08, "atoms_with_most_spin": [{"atom": "Zr82", "spin": 0.35, "bonds": "O at 2.05, O at 2.07, O at 2.10, O at 2.14, O at 2.19, O at 2.29 Å"}, {"atom": "Zr92", "spin": 0.27, "bonds": "O at 2.00, O at 2.04, O at 2.09, O at 2.13, O at 2.18 Å"}], "other_minima": [{"uncorrected_energy_over_this_in_hse06_ev": 0.21, "unpaired_electrons": 1}, {"uncorrected_energy_over_this_in_hse06_ev": 0.3, "unpaired_electrons": 1}, {"uncorrected_energy_over_this_in_hse06_ev": 0.47, "unpaired_electrons": 1}], "unpaired_electrons_tried_in_either_method": [1], "starts": {"HSE06": 6, "r²SCAN": 10}, "largest_force_ev_per_angstrom": 0.031, "relaxed_positions_of_atoms_that_moved_over_0.15_angstrom": {"O41": [6.71, 9.88, 9.03], "Zr82": [7.93, 0.05, 10.47]}}, {"charge": "−2", "unpaired_electrons": 0, "carriers": "bound", "lowest_of_the_charges_tried_at_fermi_levels": "above 4.86 eV", "correction_included_in_hse06_ev": 0.32, "trapped_pairs": [{"what": "a pair of electrons", "mainly_on": [{"atom": "Zr92", "share": 0.23, "bonds": "O at 2.02, O at 2.04, O at 2.11, O at 2.12, O at 2.27 Å"}, {"atom": "Zr82", "share": 0.22, "bonds": "O at 2.07, O at 2.09, O at 2.12, O at 2.12, O at 2.28, O at 2.28 Å"}, {"atom": "Zr88", "share": 0.15, "bonds": "O at 1.95, O at 2.11, O at 2.16, O at 2.17, O at 2.27, O at 2.38 Å"}]}], "unpaired_electrons_tried_in_either_method": [0], "starts": {"HSE06": 1, "r²SCAN": 13}, "largest_force_ev_per_angstrom": 0.047, "relaxed_positions_of_atoms_that_moved_over_0.15_angstrom": {"O10": [4.24, 2.82, 9.91], "O12": [7.82, 1.8, 2.89], "O39": [6.02, 2.35, 7.66], "O41": [6.78, 9.86, 9.06], "O62": [7.03, 1.93, 11.18], "O71": [7.94, 4.17, 10.21], "Zr82": [7.86, 0.15, 10.51], "Zr88": [6.14, 3.13, 9.62], "Zr92": [6.17, 0.32, 7.75]}}]}